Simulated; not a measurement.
{"formula": "TaI2Br2", "space_group": "Immm", "property": "relaxed structure and formation energy", "method": {"name": "r²SCAN+rVV10", "program": "dft", "known_error": "On crystals of molecules or chains in our tests, it missed measured formation enthalpies by 0.07 eV per atom and volumes by 3% on average. Its competing phases and elements may have used any of our builds. Put on one zero, their energies agreed within 0.13 meV per atom in nine of ten, but about one magnetic run in fifty ended in another state."}, "notes": ["The values with spin–orbit coupling rest on a further run, with no atom moved. All the others leave it out.", "The hull is built from a list of measured and predicted phases of these elements, in the same method. Most of those were relaxed by a learned potential and then loosely by DFT, which in a few left the potential's cell as it was.", "In our tests the cohesive energies of 22 transition metals missed by 0.4 eV per atom on average, and a compound carries its elements' errors in proportion.", "A label such as I1 counts that element's sites, in the structure's order.", "The formation energy is relative to bcc Ta, solid I₂ and solid Br₂.", "Our list of phases has no other structure of this formula, so none was compared.", "The gap of a halide in r²SCAN+rVV10 is typically 25 to 35% too narrow, by our tests."], "values": {"formation_energy_eV_per_atom": -0.808, "energy_above_hull_meV_per_atom": 0, "cohesive_energy_eV_per_atom": 3.65, "band_gap_eV": 1.2, "gap_is_direct": false, "least_direct_gap_eV": 1.22, "density_g_per_cm3": 6.06, "volume_Å3_per_atom": 32.57, "magnetic_order": "none", "formation_energy_with_spin_orbit_eV_per_atom": -0.799, "band_gap_with_spin_orbit_eV": 1.14, "least_direct_gap_with_spin_orbit_eV": 1.15, "dimensions_of_bonding": 1, "is_polar": false, "nearest_neighbours_Å": {"Ta–Br": 2.47, "Ta–I": 2.75}, "neighbours": {"Ta": "2 Br at 2.47 Å (170° apart), 4 I (2 at 2.75 and 2 at 2.91 Å) and 1 Ta at 3.16 Å [TaBr₂I₄ octahedron, angles 82 to 110°]", "I1": "2 Ta at 2.75 Å (70° apart)", "I2": "2 Ta at 2.91 Å (98° apart)", "Br": "1 Ta at 2.47 Å"}, "lowest_mixture_of_other_formulas": [{"formula": "TaI5", "space_group": "Pnma", "share_of_atoms": 0.48, "formation_energy_eV_per_atom": -0.528, "structure_is_from": "the Materials Project"}, {"formula": "Ta2Br5", "space_group": "Ia-3d", "share_of_atoms": 0.28, "formation_energy_eV_per_atom": -1.029, "structure_is_from": "the Materials Project"}, {"formula": "TaBr5", "space_group": "Pnma", "share_of_atoms": 0.24, "formation_energy_eV_per_atom": -1.05, "structure_is_from": "the Materials Project"}], "energy_above_that_mixture_meV_per_atom": -14}, "structure": {"cell": {"a": 7.551, "b": 8.547, "c": 10.094}, "sites": [["Ta", "4e", 0.209, 0, 0], ["I", "4i", 0, 0, 0.2232], ["I", "4j", 0.5, 0, 0.1891], ["Br", "8n", 0.2371, 0.2879, 0]], "relaxed_in": "r²SCAN+rVV10", "before_relaxation": {"source": "a calculated one, made by putting other elements into a structure from the Materials Project or the Crystallography Open Database and relaxing it with the learned potential PET-OMat", "space_group": "Immm", "cell": {"a": 7.68, "b": 9.054, "c": 10.94}, "sites": [["Ta", "4e", 0.2107, 0, 0], ["I", "4i", 0, 0, 0.2059], ["I", "4j", 0.5, 0, 0.1735], ["Br", "8n", 0.2354, 0.2732, 0]]}}, "notes_on_the_results": {"notes": ["DFT reaches this structure both by itself and after a learned potential has taken the relaxation's first steps. No distortion of lower symmetry was looked for, except any that an order of spins or orbitals brings, so the crystal may be unstable against one.", "Through its 4 I and 2 Br, Ta shares edges with 2 Ta.", "The strongest bonds, judged by their lengths, form chains, and the shortest contact between those is Br–Br at 3.63 Å.", "The relaxed crystal is itself among the listed phases, one built by analogy with a form of TaI₂Cl₂.", "No lower state came from starting with parallel or opposed spins.", "The band gap is indirect, from the zone-boundary point k = (0, 0.5, 0.5) to Γ. The least direct gap lies at a point near k = (0, 0.19, 0). Here k is in the reciprocal axes of the conventional cell."]}, "run_times": {"relaxation_and_ground_state": ["r²SCAN+rVV10 single point, 5 runs (10 atoms, 3×3×3 k-mesh): from 5 s (light settings) to 23 s (spin-polarised) on 4 vCPUs, summing to 59 s.", "r²SCAN+rVV10 relaxation, 4 runs (10 atoms): from 8 s (3×3×3 k-mesh, 6 steps) to 15 s (3×3×3 k-mesh, 5 steps) on 4 vCPUs, summing to 45 s.", "r²SCAN+rVV10 single point with band energies (10 atoms, 3×3×3 k-mesh, bands at 53 k-points): 4 s on 16 vCPUs (AMD EPYC).", "r²SCAN+rVV10 single point with band energies, 2 runs (10 atoms, 3×3×3 k-mesh): 8 s (bands at 8 k-points) and 14 s (bands at 11 k-points) on 4 vCPUs.", "r²SCAN+rVV10+SOC single point with band energies (10 atoms, 3×3×3 k-mesh, bands at 14 k-points): 10 s on 16 vCPUs (Intel Xeon).", "Together these used 12 vCPU-minutes."]}}